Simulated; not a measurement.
{"formula": "SiSe2", "space_group": "Ibam", "property": "relaxed structure and ground state", "method": {"name": "OFR2", "program": "VASP 6.6.1", "in_general": "The crystal is relaxed with density functional theory in VASP, a plane-wave PAW code, using OFR2, a meta-GGA functional that takes the density's Laplacian in place of the orbitals' kinetic energy, with spin. DFT starts from a learned potential's guess (PET-MAD or PET-OMat) where that lies near the starting structure, and from the starting structure too where the guess goes far. A few collinear magnetic orders are tried wherever a moment survives, and the relaxation keeps the starting symmetry unless such an order lowers it. All this is at 0 K, for perfectly ordered crystals, without zero-point energy, spin–orbit coupling, a Hubbard U or long-range dispersion forces. VASP gives the energies, forces and stresses, and our own optimiser moves the atoms and the cell, with the stress corrected for the finite cutoff. In our tests 14 of 17 magnets with up to four atoms gave a result, for 4 to 38 core-hours each, and most larger ones hadn't after three hours on 16 CPUs. Its stress missed its energy's slope by enough to move the volumes of elemental H, Mn and Fe by 4 to 5%, and its forces on Zr were noisy by up to 0.08 eV/Å. Two elements that it doesn't take here converged in it to energies that seem too low by over 0.1 eV per atom, and a compound could do the same.", "caveats": ["In our tests this functional took one or more elements, which it isn't run on, to energies that seem too low by over 0.1 eV per atom. A compound could do the same."]}, "structure": {"cell": {"a": 6.187, "b": 9.396, "c": 5.869}, "sites": [["Si", "4a", 0, 0, 0.25], ["Se", "8j", 0.2088, 0.1265, 0]], "relaxed_in": "OFR2", "starting_structure": "a measured one from the Crystallography Open Database", "before_relaxation": {"space_group": "Ibam", "cell": {"a": 5.998, "b": 9.669, "c": 5.851}, "sites": [["Si", "4a", 0, 0, 0.25], ["Se", "8j", 0.2116, 0.1234, 0]]}}, "values": {"volume_Å3_per_atom": 28.43, "density_g_per_cm3": 3.62, "formation_energy_eV_per_atom": -0.421, "band_gap_eV": 1.81, "least_direct_gap_eV": 1.91, "magnetic_order": "none"}, "measured": ["Measured at an unlisted temperature: a = 5.998 Å, b = 9.669 Å and c = 5.851 Å (Peters and Krebs, Acta Crystallographica B 38, 1270, 1982; COD 2107125). The relaxed volume is 0.6% larger. In the measured cell, the relaxed fractional coordinates put every atom within 0.04 Å of its measured place."], "notes_on_the_results": {"notes": ["Relaxed SiSe₂: space group Ibam, 6 atoms in the primitive cell, 28.43 Å³ per atom, 3.62 g/cm³", "Neighbours: Si has 4 Se at 2.29 Å [SiSe₄ tetrahedron, angles 100 to 117°]. Se has 2 Si at 2.29 Å (80° apart). The shortest Si–Si distance is 2.93 Å.", "The strongest bonds, judged by their lengths, form chains, and the shortest contact between those is Se–Se at 3.78 Å.", "Formation energy: −0.421 eV per atom, from Si (space group Fd-3m) and trigonal Se (space group P3_121).", "Magnetism: no moments survive from a start with parallel spins.", "Band gap (OFR2): 1.81 eV, indirect, from a point near k = (0.64, 0, 0) to the zone-boundary point k = (0, 1, 0). The least direct gap is 1.91 eV, at the zone-boundary point k = (0, 1, 0). Here k is in the reciprocal axes of the conventional cell."]}, "run_times": {"this_calculation": ["VASP, OFR2 single point (6 atoms, 3×3×3 k-mesh, spin-polarised, light settings): 52 s on 4 vCPUs (AMD EPYC).", "The learned potential PET-OMat, finite-difference Hessian to precondition DFT's relaxation, 3 runs (6 atoms): 8 to 12 s each on 4 vCPUs (AMD EPYC), summing to 31 s.", "VASP, OFR2 relaxation, 2 runs (6 atoms, 3×3×3 k-mesh): 4.1 min (3 steps) and 15 min (6 steps) on 4 vCPUs (AMD EPYC).", "VASP, OFR2 relaxation (6 atoms, 5×5×5 k-mesh, 3 steps): 5.8 min on 16 vCPUs (Intel Xeon).", "VASP, OFR2 single point with band energies (6 atoms, 72 k-points, bands at 88 k-points): 2.9 min on 4 vCPUs (AMD EPYC).", "Together these used 3.1 vCPU-hours."]}}